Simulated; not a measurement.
{"formula": "La2Co4Ge3P", "space_group": "P4mm", "property": "plasma frequency and Fermi velocity", "method": {"name": "r²SCAN", "program": "The DFT code and BoltzTraP2 26.3.1", "known_error": "In our tests on 28 metals, its plasma frequencies missed the measured ones by 13% in the median and were mostly too high, most of all in the magnets Fe and FeSn, at 1.7 and 2.6 times the measured."}, "notes": ["BoltzTraP2 interpolated the bands from 765 irreducible k-points. The sums over the Fermi surface are at 300 K, without spin–orbit coupling. The plasma frequency is Drude's, unscreened. All electrons are taken to have one mean free path λ, which isn't calculated. Correlations that make electrons heavier are left out.", "These are the figures of the magnetic order that is given, and can change much with that order.", "The remaining notes are on the crystal's structure and ground state.", "r²SCAN puts the magnetic metals Cr, Fe and Co too low in energy beside many of their compounds, so one that has been made can seem unstable, most of all where that element is among its competing phases.", "r²SCAN can give a metal moments that are too large, or that the real one lacks, and can choose the wrong order."], "caution": "The crystal's structure or ground state is in some doubt; see the notes after the results.", "structure": {"cell": {"a": 4.097, "c": 10.002}, "sites": [["La", "1a", 0, 0, 0], ["La", "1b", 0.5, 0.5, 0.4933], ["Co", "2c", 0.5, 0, 0.2367], ["Co", "2c", 0.5, 0, 0.7467], ["Ge", "1a", 0, 0, 0.356], ["Ge", "1a", 0, 0, 0.6347], ["Ge", "1b", 0.5, 0.5, 0.8555], ["P", "1b", 0.5, 0.5, 0.1436]], "relaxed_in": "r²SCAN", "starting_structure": "a calculated one, made by putting other elements into a structure from the Materials Project or the Crystallography Open Database and relaxing it with the learned potential PET-OMat"}, "values": {"plasma_frequency_eV": 3.64, "rms_fermi_velocity_1e5_m_per_s": 3.79, "resistivity_times_mean_free_path_1e-16_ohm_m2": 15.3, "lowest_plasma_frequency_eV": 3.39, "highest_plasma_frequency_eV": 4.1, "resistivity_times_mean_free_path_along_best_axis_1e-16_ohm_m2": 13.3, "resistivity_times_mean_free_path_along_worst_axis_1e-16_ohm_m2": 16.6, "spin_polarisation_of_current_percent": 35}, "ground_state": {"method": "r²SCAN", "program": "dft", "energy_above_hull_meV_per_atom": 8, "magnetic_order": "ferromagnetic", "kind_of_order_is_decided_in_this_method": false}, "notes_on_the_results": {"notes": ["The plasma frequency is 3.39 eV in the ab plane and 4.10 along c, with a root mean square of 3.64.", "The resistivity times λ is 16.6 × 10⁻¹⁶ Ω m² in the ab plane and 13.3 along c, with a harmonic mean of 15.3.", "The mean plasma frequency is 2.99 eV for the majority spin and 2.08 eV for the minority spin, which add in squares. In these sums the two spins have 0.33 and 0.26 states per eV and atom, with root-mean-square velocities of 4.16 and 3.27 × 10⁵ m/s. With one relaxation time, the current's spin polarisation is 35%, in favour of the majority spin.", "The remaining notes are on the crystal's structure and ground state.", "The magnetic order is undecided, since the lowest states are too close to rank with confidence."]}, "run_times": {"this_property": ["r²SCAN single point with band energies, 8 runs (10 atoms, 576 k-points, spin-polarised): from 26 s (bands at 56 k-points) to 74 s (bands at 383 k-points) on 16 vCPUs (AMD EPYC), summing to 7.1 min.", "BoltzTraP2, band interpolation and Boltzmann transport, 4 runs (10 atoms, 13 bands): from 8 s (312 irreducible k-points) to 13 s (765 irreducible k-points) on 4 vCPUs (AMD EPYC), summing to 40 s.", "Together these used 1.9 vCPU-hours."]}}